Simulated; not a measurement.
{"conductor": "Pd2Al3 (D513)", "space_group": "P-3m1 (164)", "shape": "a free-standing wire along [0001]", "atoms_in_the_bare_cut's_repeat": "Al14Pd10", "nominal_diameter_nm_at_r²SCAN's_lattice": 0.97, "series": ["The wires of Pd2Al3 (D513) along [0001]"], "about": "The ballistic conductance counts the channels that are open along the current, with the atoms at rest. It's the most that this perfect periodic structure could pass, with ideal contacts, and isn't a resistivity: a real line conducts far less once it's longer than a mean free path, and roughness can scatter its surface's states most.", "method": "Plane-wave PAW DFT in VASP, in r²SCAN, PBEsol, RPBE and PBEsol+SOC, at 450 eV, with the datasets Al and Pd, about 11 Å of vacuum and no dipole correction. The structure is r²SCAN's, and in PBEsol and RPBE it's scaled evenly to that method's own bulk volume, without being relaxed again. PBEsol+SOC adds spin–orbit coupling to PBEsol's converged potential, without further self-consistency. The self-consistent run, which gives the work function, has a Gaussian smearing of 0.06 eV, and k-points that span 60 Å or more. In its fixed potential we took the bands and their slopes at 39 k-points in r²SCAN, on a mesh that is 3 times as fine near the Fermi level. Our own script then continued each level linearly across its cell of that mesh, found the chemical potential at 300 K, and averaged the number of open channels over the electrons' energies. The bulk's values are calculated likewise, along the same direction. The nominal diameter and cross-section are those of a cylinder that holds the conductor's atoms at the bulk's mean volume for an atom. The excess energy is at 0 K, over as much of the bulk crystal as its atoms make, with the rest as Pd metal. That is a lower bound, as the conductor may form a richer compound before it can stand beside that element. 1 fΩ m² is 10⁻¹⁵ Ω m², and one quantum is 77.5 µS.", "structure_found_by": "Of the round cuts of about this diameter through the crystal, we took the one that breaks the fewest bonds for its girth and keeps near the formula, by a count of bonds and not by DFT. It keeps r²SCAN's bulk lattice along its axis, in the shortest repeat. PBEsol relaxed all its atoms, both as cut and from a shaken start with no symmetry. The shaken one ended no lower, to within 8 meV, so r²SCAN then relaxed the other. Longer repeats and other packings weren't searched, so it needn't be the lowest form, and a real wire might reconstruct or break up. r²SCAN's relaxation has 0.1 eV of smearing, and k-points that span 80 Å or more. With those it also tried a start with parallel moments and one with mixed signs. No moment of 0.1 μB stayed that lowers the cell by 3 meV, so the final runs start with no spin. r²SCAN was also searched again with its final run's settings, from parallel and mixed moments, and the lowest settled state is taken if it's over 3 meV lower, in that method alone and with no further relaxation.", "tests": "Our sums gave free electrons' exact conductance within 1% in one, two and three dimensions, but they can miscount at a node or a small gap, usually upwards, unless the mesh there is very fine. Several metals' bulk conductances are within about 1% of those that a second code, our DFT code, gave by another method, and CoSi's and CuAl2's within 3%. A finer mesh moved most tested bulks' by at most about 1%. In six wires, of Cu, Ru, Mo, NiAl, CoSi and NbAs, a cutoff of 600 eV, 5 Å more vacuum or denser k-points in the self-consistent run moved r²SCAN's conductance by at most 1.3%, its excess energy by 0.2% and its work function by 0.09 eV (2%). Two other settings matter more. ", "lab_check": "The conductance hasn't been checked against measurements. The work functions missed our check, on 24 clean faces of ten elements, in films of 1.5 nm or more, against Derry, Kern and Worth's recommended values (as arXiv:1902.07811 quotes them). On average r²SCAN's were 0.28 eV (5.9%) off, PBEsol's 0.20 eV (4.2%) and RPBE's 0.41 eV (8.7%), mostly too low, where our mark was 5%. Their changes between faces were 38 to 43% off, against a mark of 35%, though about 89% had the right sign.", "results": {"r²SCAN": {"ballistic_conductance_along": {"[0001]": {"in_quanta_of_2e2_over_h": 6.25, "per_area_of_the_cross_section_per_fOhm_m2": 0.654, "the_bulk's_per_fOhm_m2": 0.435, "over_the_bulk's": 1.5, "quanta_with_the_chemical_potential_shifted_by_eV": {"-0.2": 6.07, "-0.1": 7.03, "+0.1": 6.48, "+0.2": 6.16}, "conductivity_over_the_bulk's_if_all_states_had_one_lifetime": 0.975}}, "density_of_states_at_the_chemical_potential_per_eV_and_atom_of_the_conductor": 0.431, "the_bulk's_density_of_states": 0.22, "work_function_eV": 4.53, "excess_energy_eV_per_atom": 0.619, "excess_energy_per_nominal_surface_J_m2": 1.51}, "PBEsol": {"lengths_scaled_by": 0.9976, "ballistic_conductance_along": {"[0001]": {"in_quanta_of_2e2_over_h": 6.35, "per_area_of_the_cross_section_per_fOhm_m2": 0.668, "the_bulk's_per_fOhm_m2": 0.46, "over_the_bulk's": 1.45, "quanta_with_the_chemical_potential_shifted_by_eV": {"-0.2": 6.4, "-0.1": 6.11, "+0.1": 5.91, "+0.2": 6.01}, "conductivity_over_the_bulk's_if_all_states_had_one_lifetime": 0.946}}, "density_of_states_at_the_chemical_potential_per_eV_and_atom_of_the_conductor": 0.452, "the_bulk's_density_of_states": 0.239, "work_function_eV": 4.52, "excess_energy_eV_per_atom": 0.636, "excess_energy_per_nominal_surface_J_m2": 1.56}, "RPBE": {"lengths_scaled_by": 1.014, "ballistic_conductance_along": {"[0001]": {"in_quanta_of_2e2_over_h": 6.61, "per_area_of_the_cross_section_per_fOhm_m2": 0.673, "the_bulk's_per_fOhm_m2": 0.456, "over_the_bulk's": 1.48, "quanta_with_the_chemical_potential_shifted_by_eV": {"-0.2": 6.22, "-0.1": 6.59, "+0.1": 6.24, "+0.2": 6.02}, "conductivity_over_the_bulk's_if_all_states_had_one_lifetime": 0.956}}, "density_of_states_at_the_chemical_potential_per_eV_and_atom_of_the_conductor": 0.477, "the_bulk's_density_of_states": 0.251, "work_function_eV": 4.34, "excess_energy_eV_per_atom": 0.493, "excess_energy_per_nominal_surface_J_m2": 1.17}, "PBEsol+SOC": {"lengths_scaled_by": 0.9976, "ballistic_conductance_along": {"[0001]": {"in_quanta_of_2e2_over_h": 5.93, "per_area_of_the_cross_section_per_fOhm_m2": 0.625, "the_bulk's_per_fOhm_m2": 0.449, "over_the_bulk's": 1.39, "quanta_with_the_chemical_potential_shifted_by_eV": {"-0.2": 5.74, "-0.1": 5.5, "+0.1": 5.86, "+0.2": 5.99}, "conductivity_over_the_bulk's_if_all_states_had_one_lifetime": 0.847}}, "density_of_states_at_the_chemical_potential_per_eV_and_atom_of_the_conductor": 0.467, "the_bulk's_density_of_states": 0.239}}, "agreement_on_the_conductance_per_area": {"[0001]": {"range_across_methods_as_percent_of_their_mean": 7, "it_is": "above the bulk's in every method"}}, "inside_the_wire": {"about": "In r²SCAN. The shares of the conductance along [0001] weigh each state by its projections on the atoms' spheres, which favour d orbitals.", "a_bond_joins_atoms_of_the_ideal_cut_within_A": 3.08, "percent_of_the_bulk's_bonds_lost": 25, "mean_change_in_a_bond's_length_percent": -1.7, "widest_distance_across_between_nuclei_A": 8.5, "percent_of_atoms_that_lost_a_bond": 75, "percent_of_the_conductance_on_those": 85}, "structure_in_r²SCAN": {"repeat_A": [[5.1589, 0.0, 0.0]], "currents'_directions": {"[0001]": [1.0, 0.0, 0.0]}, "atoms_A": [["Al", 1.824, 6.059, 9.214], ["Pd", 4.282, 5.926, 9.137], ["Al", 3.335, 3.841, 7.933], ["Pd", 0.877, 3.974, 8.01], ["Al", 0.0, 5.996, 6.762], ["Al", 0.0, 3.904, 10.385], ["Al", 3.343, 8.082, 7.943], ["Pd", 0.814, 8.07, 7.986], ["Al", 1.816, 3.93, 5.545], ["Pd", 4.344, 3.9, 5.577], ["Al", 3.343, 5.97, 11.602], ["Pd", 0.814, 6.0, 11.57], ["Al", 1.816, 1.818, 9.204], ["Pd", 4.345, 1.83, 9.162], ["Al", 0.08, 7.988, 10.328], ["Al", -0.08, 1.912, 6.819], ["Al", 1.785, 7.956, 5.632], ["Pd", 4.3, 8.017, 5.63], ["Al", 3.374, 5.995, 4.499], ["Pd", 0.858, 5.966, 4.446], ["Al", 1.785, 3.905, 12.648], ["Pd", 4.3, 3.934, 12.702], ["Al", 3.374, 1.944, 11.515], ["Pd", 0.859, 1.883, 11.517]]}, "run_times": ["r²SCAN relaxation of a bulk crystal, in VASP, 4 runs (1 to 5 atoms): 14 to 93 s each on 16 vCPUs (AMD EPYC, Intel Xeon).", "r²SCAN bands of a bulk crystal, in VASP (5 atoms): 320 s on 32 vCPUs (AMD EPYC).", "PBEsol relaxation of a bulk crystal, in VASP, 4 runs (1 to 5 atoms): 7 to 89 s each on 16 vCPUs (AMD EPYC, Intel Xeon).", "PBEsol bands of a bulk crystal, in VASP (5 atoms): 315 s on 32 vCPUs (Intel Xeon).", "RPBE relaxation of a bulk crystal, in VASP, 4 runs (1 to 5 atoms): 10 to 83 s each on 16 vCPUs (AMD EPYC, Intel Xeon).", "RPBE bands of a bulk crystal, in VASP (5 atoms): 164 s on 32 vCPUs (AMD EPYC).", "PBEsol bands with spin–orbit coupling of a bulk crystal, in VASP (5 atoms): 662 s on 32 vCPUs (AMD EPYC).", "PBEsol relaxation of a wire, in VASP, 2 runs (24 atoms): 244 to 294 s each on 32 vCPUs (AMD EPYC, Intel Xeon).", "r²SCAN relaxation of a wire, in VASP (24 atoms): 630 s on 32 vCPUs (Intel Xeon).", "r²SCAN single point of a wire, in VASP, 4 runs (24 atoms): 572 to 1,269 s each on 32 vCPUs (AMD EPYC, Intel Xeon).", "r²SCAN bands of a wire, in VASP (24 atoms): 810 s on 32 vCPUs (AMD EPYC).", "r²SCAN single point of a bulk crystal, in VASP, 2 runs (1 to 5 atoms): 18 to 92 s each on 16 vCPUs (AMD EPYC).", "PBEsol bands of a wire, in VASP (24 atoms): 642 s on 32 vCPUs (AMD EPYC).", "PBEsol single point of a bulk crystal, in VASP, 2 runs (1 to 5 atoms): 14 to 52 s each on 16 vCPUs (AMD EPYC).", "RPBE bands of a wire, in VASP (24 atoms): 645 s on 32 vCPUs (AMD EPYC).", "RPBE single point of a bulk crystal, in VASP, 2 runs (1 to 5 atoms): 11 to 43 s each on 16 vCPUs (AMD EPYC).", "PBEsol bands with spin–orbit coupling of a wire, in VASP (24 atoms): 2,217 s on 32 vCPUs (AMD EPYC)."]}